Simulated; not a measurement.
{"formula": "BaRhV2O8", "space_group": "P-3", "property": "band gap", "method": {"name": "HSE06, without phonons or spin–orbit coupling", "program": "dft", "known_error": "In our one test on a magnet of a 4d or 5d metal HSE06's gap was about 2 eV wider than the measured one, and in 44 magnetic insulators of 3d metals it missed by 0.7 eV on average."}, "notes": ["Whether the gap is direct is judged in the zone of the magnetic cell, which is twice as large as the crystal's primitive cell and folds its bands.", "An atomic sphere holds only a third to three quarters of a 4d or 5d ion's spin.", "The remaining notes are on the crystal's structure and ground state.", "r²SCAN can choose the wrong magnetic order, or give one to a crystal that really has none."], "caution": "Some of these results are doubtful; see the notes after them.", "structure": {"cell": {"a": 5.223, "c": 7.322}, "sites": [["Ba", "1a", 0, 0, 0], ["Rh", "1b", 0, 0, 0.5], ["V", "2d", "1/3", "2/3", 0.2743], ["O", "2d", "1/3", "2/3", 0.0485], ["O", "6g", 0.0521, 0.3186, 0.3365]], "relaxed_in": "r²SCAN", "starting_structure": "a calculated one from the Alexandria database"}, "values": {"band_gap_eV": 1.56, "gap_type": "direct", "least_direct_gap_eV": 1.56, "sizes_of_the_largest_moments_within_atomic_spheres_μB": {"Rh": 0.57}}, "ground_state": {"method": "r²SCAN", "program": "dft", "energy_above_hull_meV_per_atom": 66, "band_gap_eV": 0.25, "magnetic_order": "antiferromagnetic", "kind_of_order_is_decided_in_this_method": false}, "notes_on_the_results": {"notes": ["HSE06 can hold up moments and open a false gap in a compound of a 4d or 5d metal that is really a metal, as many ruthenates and molybdates are.", "The remaining notes are on the crystal's structure and ground state.", "The magnetic order is undecided, since the lowest states are too close to rank with confidence.", "The gap depends on the order: in r²SCAN and on the same k-points, another state, with a net moment of 1.0 μB per formula unit, has a gap that is 0.07 eV narrower.", "The ground state leaves out spin–orbit coupling, which is strong on Rh, and can change or remove the moments, and with them the order and any gap."]}, "run_times": {"this_property": ["HSE06 single point (24 atoms, 32 k-points, spin-polarised): 43 s on 16 vCPUs (AMD EPYC).", "HSE06 single point with band energies (24 atoms, 32 k-points, bands at 10 k-points, spin-polarised): 1.8 min on 16 vCPUs (AMD EPYC).", "Together these used 41 vCPU-minutes."]}}